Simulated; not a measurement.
{"formula": "Cs3Er2PuS6", "space_group": "C2/m", "property": "effective masses", "method": {"name": "r²SCAN+rVV10 without spin–orbit coupling or phonons, as the bare bands' conductivity masses, averaged over each edge's carriers at 300 K", "program": "Our DFT code and BoltzTraP2 26.3.1 (and our DFT code for the ground state's spin–orbit coupling)"}, "notes": ["A carrier's mass is the harmonic mean over directions.", "The distance to the next band is the least at one k-point, among the states within 0.1 eV of the edge.", "A density-of-states mass is that of one band with both spins which would hold as many carriers.", "Real 4f levels, which are left out, can lie within the gap, and then take the place of a band edge.", "The moments are held in their order, which a real crystal may have lost at 300 K. Another order, even of nearly the same energy, can halve or double a heavy mass.", "Values are capped at 50 mₑ. A heavier mass is only rough, and the interpolation's noise can make it far too light.", "In reality an actinide's 5f bands are much changed by spin–orbit coupling and by correlation, which are left out, so the figures for any edge that is made of them are only a rough guide.", "Coordinates of k are in the reciprocal axes of the conventional cell.", "The remaining notes are on the crystal's structure and ground state.", "Er is calculated as trivalent, with its 4f electrons held in the core, so their moment and levels are left out. Its PAW file is pslibrary's, regenerated with an added f projector that was set by agreement with VASP.", "A partly filled 5f shell has several states in r²SCAN, and a calculation can end in one that is up to 0.1 eV per atom above the lowest, with another gap and another ranking of the magnetic orders.", "r²SCAN puts the filled 5f levels of plutonium too high and the empty ones too low, so the real gap may be much wider than r²SCAN's.", "With spin–orbit coupling a gap in r²SCAN+rVV10 is usually too narrow, so it needn't be nearer the real one than the gap without.", "r²SCAN+rVV10 can choose the wrong magnetic order, or give one to a crystal that really has none."], "caution": "Some of these results are doubtful; see the notes after them.", "values": {"electron_mass_mₑ": 12, "electron_masses_by_direction_mₑ": {"at 8° from the normal to the bc plane": 8.1, "along b": 9.4, "at 8° from c": 40}, "electron_density_of_states_mass_mₑ": 6.0, "effective_density_of_conduction_states_at_300_K_per_cm3": 3.7e+20, "conduction_bottom_at": "zone-boundary point k = (0, 1, 0.5)", "distance_to_the_next_conduction_band_of_its_spin_eV": 0.03, "distance_to_the_conduction_bottom_of_the_other_spin_eV": 0.24, "hole_mass_mₑ": "over 50", "hole_masses_by_direction_mₑ": {"along a": 37, "along b": 46, "normal to the ab plane": "over 50"}, "hole_density_of_states_mass_mₑ": 13, "effective_density_of_valence_states_at_300_K_per_cm3": 1.1e+21, "valence_top_at": "zone-boundary point k = (0, 1, 0)", "distance_to_the_next_valence_band_of_its_spin_eV": 0.0, "distance_to_the_valence_top_of_the_other_spin_eV": 1.43}, "structure": {"cell": {"a": 7.032, "b": 12.231, "c": 8.341, "beta": 106.39}, "sites": [["Cs", "2a", 0, 0, 0], ["Cs", "4g", 0, 0.3342, 0], ["Er", "4h", 0, 0.1667, 0.5], ["Pu", "2d", 0, 0.5, 0.5], ["S", "4i", 0.2193, 0, 0.6819], ["S", "8j", 0.231, 0.329, 0.6823]], "relaxed_in": "r²SCAN+rVV10", "starting_structure": "a calculated one from the Alexandria database"}, "ground_state": {"method": "r²SCAN+rVV10", "program": "Our DFT code, and our DFT code for spin–orbit coupling", "energy_above_hull_meV_per_atom": 4, "magnetic_order_without_4f_moments": "ferromagnetic", "kind_of_order_is_decided_in_this_method": false}, "notes_on_the_results": {"notes": ["The valence band comes within 0.02 eV of its top at the zone-boundary point k = (0, 1, 0.5) too.", "Holes, whose edge lies at the zone-boundary point k = (0, 1, 0): 36.6 mₑ along a, 45.7 along b and 560 normal to the ab plane, with a harmonic mean of 59. Their band comes within 0.02 eV of that edge at the zone-boundary point k = (0, 1, 0.5), where the gap counts as direct. Their density-of-states mass, that of one band with both spins which would hold as many carriers as all their valleys do, is 12.6 mₑ. At the edge's own wavevector, the next band of its spin lies 0.11 eV lower. Among the states within 0.1 eV of the edge, that vertical distance falls to zero. The other spin's edge lies about 1.43 eV lower.", "HSE06 puts the conduction bottom at zone-boundary point k = (0.5, 0.5, −0.5), so the electrons' masses may differ from these.", "HSE06 puts the valence top at Γ, so the holes' masses may differ from these.", "The gap of these bands, 0.98 eV, is well under HSE06's, 2.26, so their edges may be other states than the real ones, or have other shapes.", "The remaining notes are on the crystal's structure and ground state.", "The ground state's moments on plutonium are the spins alone, without the orbital moments that spin–orbit coupling brings. The real moments on plutonium, and their order, may be quite different, or they may vanish.", "The magnetic order is undecided, since the lowest states are too close to rank with confidence. The spins lie 7.0 Å or more apart and hardly couple, so they would be paramagnetic at all but the lowest temperatures.", "The gap depends on the order: in r²SCAN+rVV10 and on the same k-points, another state, with opposed spins and no net moment, has a gap that is 0.07 eV wider.", "The earlier builds can't add it with PAW files that hold 4f electrons in the core. The runs started from the ground state's moments, but not from its filling of the f orbitals, and may have ended in another. The two runs' gaps are 0.80 eV with the coupling and 1.06 eV without it, and the gap that is given adds that change to the ground state's own. The run with the coupling was started afresh, and also from the state without it. They ended up to 0.7 meV per atom apart, and the lowest is given, though there may be lower states. The spins' common axis was held where it started, and another may be lower in energy."], "on_the_method": {"known_error": "We have no test on magnets or on bands as narrow as its electrons' and holes', whose masses depend strongly on the functional, and whose real carriers often hop as small polarons."}}, "run_times": {"this_property": ["Our DFT code, r²SCAN+rVV10 single point with band energies, 6 runs (12 atoms, 144 k-points, spin-polarised): from 29 s (bands at 55 k-points) to 3.1 min (bands at 320 k-points) on 16 vCPUs, summing to 9.9 min.", "BoltzTraP2, band interpolation and Boltzmann transport (12 atoms, 8 bands, 564 irreducible k-points): 24 s on 4 vCPUs (AMD EPYC).", "Together these used 2.7 vCPU-hours."]}}